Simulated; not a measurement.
{"formula": "La4Rh7P6", "space_group": "Im-3m", "property": "electric field gradients and quadrupole couplings", "method": {"name": "r²SCAN", "program": "dft", "known_error": "In our tests on 74 crystals, none a known magnet or with a U, 83 quadrupole couplings lay typically 10% from the measured ones, but small ones can be far off, and in four salts with nearly degenerate d orbitals Fe's Mössbauer splittings were mostly 1.6 to 3 times too large."}, "notes": ["The gradients are for atoms at rest. Vzz is the tensor's principal value of largest size. A coupling is the size of eQVzz/h, for the isotope's tabulated quadrupole moment Q (Stone, IAEA, INDC(NDS)-0833, 2021). A site's number counts its element's sites in the structure's order.", "The gradients are those of the magnetic state, whose order, uneven filling of the orbitals or slight distortion can give a site a gradient or an asymmetry that the structure's symmetry forbids. Where it makes a site's atoms differ, the largest is given. An NQR line leaves out the hyperfine field of that order, which would split it."], "caution": "Some of these results are doubtful; see the notes after them.", "structure": {"cell": {"a": 8.453}, "sites": [["La", "8c", 0.25, 0.25, 0.25], ["Rh", "2a", 0, 0, 0], ["Rh", "12d", 0.25, 0, 0.5], ["P", "12e", 0.3372, 0, 0]], "relaxed_in": "r²SCAN", "starting_structure": "a guess, made by putting other elements into a known structure and scaling its cell"}, "values": {"sites": {"La": {"Vzz_1e21_V_per_m2": 16.1, "asymmetry": 0.0, "Vzz_axis": "along ⟨111⟩", "isotope": "139La", "quadrupole_coupling_size_MHz": 80.0, "highest_NQR_line_MHz": 17.1}, "Rh1": {"Vzz_1e21_V_per_m2": 0.0}, "Rh2": {"Vzz_1e21_V_per_m2": -2.26, "asymmetry": 0.0}, "P": {"Vzz_1e21_V_per_m2": 3.2, "asymmetry": 0.0}}}, "ground_state": {"method": "r²SCAN", "program": "dft", "energy_above_hull_meV_per_atom": 208, "magnetic_order": "ferromagnetic", "kind_of_order_is_decided_in_this_method": false}, "notes_on_the_results": {"notes": ["Among the atoms of La, Vzz lies along 4 different directions.", "At Rh2 and P, a coarser mesh of k-points may change the gradient by up to a quarter, or by 0.04 × 10²¹ V/m² where it is small.", "The remaining notes are on the crystal's structure and ground state.", "The magnetic order is undecided, since the lowest states are too close to rank with confidence. DFT often gives a metal weak moments that the real one lacks, so this one's may not be real."]}, "run_times": {"this_property": ["r²SCAN single point with electric field gradients, 2 runs (17 atoms, spin-polarised): 35 s (7×7×7 k-mesh) and 41 s (9×9×9 k-mesh) on 16 vCPUs."]}}